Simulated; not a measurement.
{"formula": "C6H8Na2O11S2", "space_group": "P-1", "property": "orbital make-up of the electronic states", "method": {"name": "r²SCAN+rVV10, with Löwdin's projections of the states", "program": "our DFT code", "known_error": "In our tests on 61 crystals, our DFT code and VASP agreed within 0.05 eV on a centre and 1 point on a share nine times in ten, but another choice of orbitals often changes a share by 10 to 60% of itself, and typically moves a centre by 0.1 eV, or by 0.3 for an early metal's d and 0.7 for a metal's p."}, "notes": ["Our DFT code projects the states on free atoms' orbitals, made orthogonal by Löwdin's method, and our own script averages over energy, so counts and shares are approximate.", "A shell's centre is the mean energy of the middle 80% of its filled states, over all its element's atoms, and its marks are the means around their 10% and 90% points. Its count includes its share of the bonds, so a formally empty shell has one too.", "Energies are from the valence-band top, and states are counted down to −12 eV. A shell may have gaps between its marks, so its centre is a mean and needn't be a level. Weight in a distant band can pull a mark far out, and the centre too.", "The shares of the highest filled and the lowest empty state are means over any states that are degenerate with them. Those within 0.3 eV can differ, since a flatter band nearby can outweigh that state.", "The rest of the states lies in shells that aren't named, such as most elements' outer s, or in no orbital, as between the atoms. Most metals' empty p shells aren't projected on, so their neighbours' counts and shares take in part of that weight.", "The remaining notes are on the crystal's structure and ground state.", "The gap in r²SCAN+rVV10 is typically 20 to 30% too narrow, by our tests."], "caution": "Some of these results are doubtful; see the notes after them.", "values": {"filled_shells": {"H 1s": {"electrons_per_atom": 0.4, "centre_eV": -8.03, "lower_mark_eV": -10.4, "upper_mark_eV": -4.7}, "C 2p": {"electrons_per_atom": 2.6, "centre_eV": -5.62, "lower_mark_eV": -10.3, "upper_mark_eV": -0.9}, "O 2p": {"electrons_per_atom": 4.8, "centre_eV": -4.63, "lower_mark_eV": -8.6, "upper_mark_eV": -2.1}, "S 3p": {"electrons_per_atom": 1.4, "centre_eV": -7.47, "lower_mark_eV": -10.3, "upper_mark_eV": -5.5}}, "shares_within_0.3_eV_of_the_valence_band_top_percent": {"C 2p": 59, "O 2p": 39, "the rest": 2}, "shares_within_0.3_eV_of_the_conduction_band_bottom_percent": {"C 2p": 76, "O 2p": 13, "S 3p": 3, "H 1s": 1, "the rest": 7}, "shares_of_the_highest_filled_state_percent": {"C 2p": 61, "O 2p": 37, "the rest": 2}, "shares_of_the_lowest_empty_state_percent": {"C 2p": 75, "O 2p": 13, "S 3p": 4, "H 1s": 1, "the rest": 7}}, "structure": {"cell": {"a": 6.86, "b": 9.11, "c": 10.368, "alpha": 68.68, "beta": 78.43, "gamma": 68.11}, "sites": [["Na", "2i", 0.0826, 0.2823, 0.2283], ["Na", "2i", 0.2682, 0.5496, 0.328], ["H", "2i", 0.0833, 0.8047, 0.4655], ["H", "2i", 0.2221, 0.0187, 0.5242], ["H", "2i", 0.2025, 0.92, 0.2482], ["H", "2i", 0.2337, 0.1985, 0.4831], ["H", "2i", 0.2438, 0.676, 0.0518], ["H", "2i", 0.2604, 0.3967, 0.9246], ["H", "2i", 0.3279, 0.7421, 0.4644], ["H", "2i", 0.3786, 0.0555, 0.6589], ["C", "2i", 0.231, 0.0301, 0.0441], ["C", "2i", 0.2443, 0.1795, 0.9441], ["C", "2i", 0.2634, 0.8913, 0.0033], ["C", "2i", 0.2874, 0.1894, 0.804], ["C", "2i", 0.3325, 0.0493, 0.7659], ["C", "2i", 0.3202, 0.9014, 0.8634], ["O", "2i", 0.0395, 0.4849, 0.6852], ["O", "2i", 0.1735, 0.1313, 0.459], ["O", "2i", 0.179, 0.0311, 0.1766], ["O", "2i", 0.214, 0.7703, 0.4082], ["O", "2i", 0.2083, 0.3087, 0.9906], ["O", "2i", 0.2502, 0.6294, 0.9045], ["O", "2i", 0.2693, 0.8123, 0.6661], ["O", "2i", 0.2396, 0.752, 0.1014], ["O", "2i", 0.3216, 0.343, 0.5424], ["O", "2i", 0.399, 0.4527, 0.702], ["O", "2i", 0.409, 0.3488, 0.2126], ["S", "2i", 0.2614, 0.3815, 0.6735], ["S", "2i", 0.3637, 0.7359, 0.7997]], "relaxed_in": "r²SCAN+rVV10", "starting_structure": "a measured one from the Crystallography Open Database"}, "ground_state": {"method": "r²SCAN+rVV10", "program": "our DFT code", "energy_above_hull_meV_per_atom": 132, "magnetic_order": "none"}, "notes_on_the_results": {"notes": ["What a shell has below the lowest energy that is counted, as in the 2s bands of N, O and F, is left out, so its count can be short. That limit may run through a band here, so the marks and centres of H 1s, C 2p and S 3p may depend on it."]}, "run_times": {"this_property": ["Our DFT code, r²SCAN+rVV10 single point with density of states (58 atoms, 36 k-points, 378-point k-mesh for the density of states): 2.5 min on 16 vCPUs (AMD EPYC)."]}}